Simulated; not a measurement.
{"material": "amorphous SiO₂/largely crystalline HfO₂ with an oxide layer of 50% Ca and 50% Y", "family": "dipole layers between amorphous silica and largely crystalline hafnia", "design": {"dopant": "Ca", "codopant": "Y", "share": 50}, "added_cations_1e14_per_cm2": {"Ca": 3.63, "Y": 3.63}, "method": "Learned potentials made this structure. NEP89 quenched the two films, and PET-MAD relaxed them, and then, with every mass set to 25 u, melted the middle of the stack at 5000 K, held it at 3200 K for 4.5 ps, cooled it to 1400 K in 9 ps and then to 100 K, and relaxed it. r²SCAN at 500 eV (PAW, Γ point, dipole correction) then relaxed it for up to 12 steps, towards 0.12 eV/Å. Atoms tagged 0 stayed where the potentials put them, and those tagged 2 moved as one body. The undoped stacks' and crystalline oxides' values were calculated beforehand in the DFT code, with the same PAW files. A threshold shift is the vacuum step of a blank, which is the same stack with a layer of HfO₂, less this stack's.", "check_against_measurements": "This method missed its check: for six elements, differences between mean shifts were 0.32 V off, where 0.25 was allowed and predicting no change gives 0.44. That supports a large change's direction, and not its size. The other quantities are unchecked. No measured shift was compared for Ca. Measured with Y alone, in other stacks: −0.14 V for 0.1 nm of its oxide, and −0.22 V for 0.7 nm (Zheng et al., IEEE Transactions on Electron Devices, 2022).", "limits": "There is no silicon channel, gate metal or fixed charge, and the layer was put at the interface by hand. The potentials have no explicit long-range electrostatics. PET-MAD's energies favour large dipoles more than r²SCAN's do, so it probably exaggerates differences between layers. The slab's free faces can set its gap. The melt's height is fixed by an assumed volume for each oxide, which the added thickness mostly repeats.", "note": "This is one small glass. Its step scatters from glass to glass by 0.6 to 1.2 V, depending on the layer, so only the mean of many is a prediction. A state's shares are as the DFT code divides it among the atoms, and another division would give other shares.", "zero_of_the_shifts": "The blank only adds HfO₂ to HfO₂, which should shift nothing, yet its vacuum step lies 0.26 ± 0.05 V from that of the stack with no layer, for an unknown cause. So the zero of these shifts is unsure by about that much, and those from the blank were mostly more negative than the measured ones.", "threshold_shift_of_all_cells_V": {"mean": -0.735, "standard_error": 0.08, "cells": 128, "mean_from_the_stack_with_no_layer": -0.47}, "r2SCAN": {"vacuum_step_hafnia_less_silica_eV": -0.628, "slab_gap_eV": 4.45, "highest_filled_state_shares": {"Si": 0.0, "O": 0.95, "Hf": 0.04, "Ca": 0.0, "Y": 0.0}, "lowest_empty_state_shares": {"Si": 0.02, "O": 0.52, "Hf": 0.37, "Ca": 0.07, "Y": 0.02}, "threshold_shift_V": -0.745, "largest_force_left_eV_per_angstrom": 0.112, "dopants": {"Ca": {"effective_coordination_number": 6.12, "oxygen_bond_angstrom": 2.424, "share_of_its_oxygens_on_Si": 0.52, "share_of_its_oxygens_on_Hf": 0.68}, "Y": {"effective_coordination_number": 6.09, "oxygen_bond_angstrom": 2.279, "share_of_its_oxygens_on_Si": 0.41, "share_of_its_oxygens_on_Hf": 0.73}}, "Si_O_Si_bridges": 40, "oxygens_on_one_Si": 16, "O_O_bonds": 0}, "structure_from_the_learned_potentials": {"cell_angstrom": [10.5, 10.5, 29.0], "elements": "Si Si Si O Si O Si O O O O Si Si Si Si O O Si O Si Si O O Si O Si O O Si O O Si O Si O Si Si O Si Si Si O O O O O O O O Si O O O O Si O O O O O O O O O O O O O O O O O O Hf Hf O O O O O O O O O Hf O O O O O O O O Hf O O O Hf O Hf O O Hf O Hf Hf Hf O O O Hf O O Hf Hf O O Hf O O Hf Hf O O O Hf Hf O O Hf Hf O Hf O O O O Hf Hf O O Hf O O Ca O O Ca O Y Ca O O O O Ca O Y O O Y Y", "tags": "101111000111011101011101101001101000010001110000010101001001000001010111211112112111222122212111221211221122222222112222112121111211212112121221111111111111111111", "positions_angstrom": [[4.004, 8.398, 12.854], [4.583, 10.281, 6.33], [4.539, 6.262, 10.708], [0.814, 0.039, 11.045], [6.37, 9.289, 14.465], [8.33, 3.782, 10.279], [7.96, 3.932, 8.715], [3.571, 0.845, 5.572], [2.392, 4.998, 7.834], [2.387, 0.931, 12.869], [5.768, 6.888, 9.862], [7.414, 3.404, 15.546], [2.43, 1.911, 6.089], [2.332, 1.231, 14.47], [4.508, 3.105, 10.686], [3.13, 0.751, 10.164], [4.439, 0.126, 7.933], [1.666, 4.043, 11.988], [9.932, 1.533, 7.588], [9.348, 4.724, 11.155], [9.707, 10.312, 11.073], [4.486, 6.968, 12.172], [4.771, 2.489, 9.11], [2.359, 0.124, 11.463], [4.958, 4.695, 10.937], [3.667, 1.329, 8.734], [3.185, 6.348, 9.888], [2.744, 3.464, 5.661], [8.448, 7.494, 6.887], [8.173, 4.843, 15.623], [4.328, 3.296, 17.63], [3.612, 7.319, 6.617], [2.373, 5.308, 12.699], [7.721, 10.218, 6.148], [0.664, 5.128, 5.968], [2.115, 6.365, 8.665], [6.062, 6.389, 8.355], [9.583, 10.448, 17.711], [2.249, 4.91, 6.209], [8.604, 1.15, 8.442], [9.87, 1.815, 5.984], [2.911, 3.235, 11.202], [9.603, 8.738, 10.608], [9.046, 6.226, 10.561], [9.361, 3.34, 5.647], [0.924, 1.578, 5.52], [7.606, 2.42, 8.257], [9.434, 7.773, 8.164], [8.337, 8.736, 5.846], [9.825, 7.4, 9.707], [4.711, 6.505, 7.495], [5.462, 2.377, 11.761], [7.852, 10.403, 7.761], [9.025, 0.3, 12.463], [9.651, 4.77, 6.39], [9.295, 4.494, 7.963], [0.786, 6.749, 9.48], [6.132, 10.405, 5.803], [3.072, 6.178, 5.561], [8.849, 4.261, 12.637], [4.128, 8.732, 6.031], [7.008, 7.414, 7.58], [8.808, 6.131, 6.056], [6.715, 4.896, 8.345], [2.352, 7.602, 7.626], [3.071, 9.18, 11.775], [8.712, 0.802, 5.405], [3.206, 8.125, 14.243], [2.51, 1.845, 7.716], [8.982, 0.776, 9.957], [6.274, 3.275, 14.373], [0.438, 4.399, 10.947], [8.766, 1.598, 23.522], [3.433, 6.79, 19.457], [8.596, 10.454, 19.482], [8.659, 2.515, 14.814], [7.444, 1.767, 19.307], [8.736, 3.349, 21.567], [9.774, 3.244, 17.725], [1.834, 10.008, 17.536], [1.081, 8.584, 23.595], [2.07, 8.3, 19.369], [4.663, 8.535, 19.912], [3.339, 2.556, 14.715], [4.89, 5.086, 22.052], [8.769, 8.59, 23.531], [8.733, 10.337, 21.575], [0.93, 1.312, 15.272], [6.01, 3.34, 21.755], [3.52, 1.591, 23.534], [8.739, 6.848, 21.566], [4.755, 1.952, 19.896], [0.766, 6.843, 21.766], [3.13, 3.285, 19.462], [4.682, 4.88, 19.857], [9.941, 5.008, 19.921], [3.522, 8.581, 23.522], [7.48, 6.839, 23.148], [7.499, 8.158, 14.467], [10.146, 5.094, 22.053], [1.885, 3.289, 17.79], [7.355, 4.55, 19.139], [7.474, 3.344, 23.148], [3.487, 6.82, 21.574], [6.022, 3.16, 18.807], [3.218, 8.927, 16.321], [10.146, 8.589, 22.065], [3.48, 10.343, 21.577], [3.481, 3.331, 21.568], [3.52, 5.077, 23.528], [10.146, 1.592, 22.06], [1.079, 1.592, 23.59], [1.076, 5.092, 23.586], [7.477, 10.341, 23.156], [5.806, 8.555, 17.918], [3.27, 0.125, 15.206], [0.758, 3.342, 21.769], [2.231, 10.338, 23.165], [6.33, 8.587, 23.579], [0.759, 10.339, 21.782], [8.9, 3.295, 19.491], [2.989, 3.854, 16.165], [6.325, 5.09, 23.577], [9.77, 8.688, 15.895], [8.766, 5.098, 23.518], [9.972, 4.14, 14.406], [3.106, 10.076, 19.409], [4.373, 10.159, 17.815], [2.224, 1.392, 19.484], [2.229, 6.834, 23.158], [8.612, 7.06, 15.777], [9.86, 8.763, 19.719], [4.889, 1.591, 22.058], [7.144, 7.274, 17.206], [6.327, 1.597, 23.581], [9.755, 6.799, 17.598], [2.2, 5.243, 19.302], [4.898, 8.585, 22.055], [0.226, 8.64, 17.757], [6.005, 10.341, 21.771], [5.358, 9.206, 13.185], [2.23, 3.338, 23.156], [6.012, 6.836, 21.757], [7.164, 9.148, 19.198], [4.557, 4.472, 13.387], [3.667, 5.392, 15.25], [5.486, 9.189, 15.867], [8.239, 6.766, 19.349], [9.999, 1.552, 19.939], [1.765, 6.448, 14.57], [9.379, 0.14, 14.851], [6.92, 0.34, 14.445], [0.874, 3.292, 13.203], [4.155, 7.39, 17.62], [10.029, 6.165, 14.405], [5.202, 1.192, 15.946], [6.771, 2.732, 16.862], [0.681, 1.479, 17.799], [1.094, 4.574, 15.717], [1.696, 7.623, 16.5], [7.368, 1.998, 12.816], [0.484, 5.063, 17.965]]}, "structure_after_r2SCAN": {"cell_angstrom": [10.5, 10.5, 29.0], "elements": "Si Si Si O Si O Si O O O O Si Si Si Si O O Si O Si Si O O Si O Si O O Si O O Si O Si O Si Si O Si Si Si O O O O O O O O Si O O O O Si O O O O O O O O O O O O O O O O O O Hf Hf O O O O O O O O O Hf O O O O O O O O Hf O O O Hf O Hf O O Hf O Hf Hf Hf O O O Hf O O Hf Hf O O Hf O O Hf Hf O O O Hf Hf O O Hf Hf O Hf O O O O Hf Hf O O Hf O O Ca O O Ca O Y Ca O O O O Ca O Y O O Y Y", "tags": "101111000111011101011101101001101000010001110000010101001001000001010111211112112111222122212111221211221122222222112222112121111211212112121221111111111111111111", "positions_angstrom": [[4.2, 8.396, 12.714], [4.583, 10.281, 6.33], [4.558, 6.246, 10.66], [0.896, -0.118, 10.952], [6.632, 9.305, 14.2], [8.366, 3.759, 10.266], [7.96, 3.932, 8.715], [3.571, 0.845, 5.572], [2.392, 4.998, 7.834], [2.504, 0.834, 12.75], [5.775, 6.923, 9.84], [7.686, 3.397, 15.367], [2.43, 1.911, 6.089], [2.585, 1.206, 14.322], [4.578, 3.096, 10.645], [3.162, 0.693, 10.113], [4.439, 0.126, 7.933], [1.774, 3.992, 11.843], [9.932, 1.533, 7.588], [9.445, 4.688, 11.099], [9.783, 10.275, 11.025], [4.597, 6.906, 12.136], [4.771, 2.489, 9.11], [2.434, 0.011, 11.377], [5.006, 4.692, 10.822], [3.667, 1.329, 8.734], [3.189, 6.367, 9.878], [2.744, 3.464, 5.661], [8.448, 7.494, 6.887], [8.44, 4.832, 15.438], [4.671, 3.227, 17.358], [3.612, 7.319, 6.617], [2.513, 5.246, 12.53], [7.721, 10.218, 6.148], [0.664, 5.128, 5.968], [2.115, 6.365, 8.665], [6.062, 6.389, 8.355], [9.874, 10.429, 17.35], [2.249, 4.91, 6.209], [8.604, 1.15, 8.442], [9.87, 1.815, 5.984], [2.976, 3.171, 11.05], [9.571, 8.711, 10.593], [9.08, 6.19, 10.542], [9.361, 3.34, 5.647], [0.924, 1.578, 5.52], [7.606, 2.42, 8.257], [9.434, 7.773, 8.164], [8.337, 8.736, 5.846], [9.825, 7.384, 9.7], [4.711, 6.505, 7.495], [5.576, 2.427, 11.709], [7.852, 10.403, 7.761], [9.18, 0.317, 12.41], [9.651, 4.77, 6.39], [9.295, 4.494, 7.963], [0.792, 6.758, 9.472], [6.132, 10.405, 5.803], [3.072, 6.178, 5.561], [9.011, 4.195, 12.576], [4.128, 8.732, 6.031], [7.008, 7.414, 7.58], [8.808, 6.131, 6.056], [6.715, 4.896, 8.345], [2.352, 7.602, 7.626], [3.212, 9.096, 11.634], [8.712, 0.802, 5.405], [3.409, 8.16, 14.102], [2.51, 1.845, 7.716], [9.029, 0.767, 9.941], [6.521, 3.304, 14.222], [0.524, 4.37, 10.817], [9.203, 1.541, 23.193], [3.822, 6.756, 19.151], [8.954, 10.444, 19.168], [8.891, 2.47, 14.651], [7.828, 1.745, 19.056], [9.173, 3.292, 21.238], [10.131, 3.257, 17.368], [2.146, 9.941, 17.3], [1.519, 8.527, 23.266], [2.5, 8.26, 19.146], [5.101, 8.469, 19.592], [3.574, 2.552, 14.473], [5.328, 5.029, 21.723], [9.207, 8.533, 23.202], [9.17, 10.28, 21.246], [1.198, 1.322, 15.139], [6.448, 3.282, 21.426], [3.958, 1.533, 23.205], [9.176, 6.791, 21.237], [5.128, 1.863, 19.591], [1.203, 6.785, 21.437], [3.485, 3.219, 19.167], [5.106, 4.808, 19.538], [10.358, 4.958, 19.605], [3.959, 8.524, 23.193], [7.917, 6.782, 22.819], [7.82, 8.234, 14.188], [10.583, 5.037, 21.724], [2.216, 3.261, 17.529], [7.758, 4.523, 18.854], [7.912, 3.287, 22.819], [3.924, 6.762, 21.245], [6.377, 3.155, 18.582], [3.524, 8.868, 16.118], [10.583, 8.532, 21.736], [3.918, 10.286, 21.248], [3.919, 3.273, 21.239], [3.957, 5.02, 23.199], [10.584, 1.534, 21.731], [1.517, 1.535, 23.261], [1.514, 5.035, 23.257], [7.915, 10.284, 22.827], [6.159, 8.532, 17.628], [3.556, 0.13, 15.044], [1.196, 3.284, 21.44], [2.668, 10.28, 22.836], [6.768, 8.53, 23.25], [1.197, 10.282, 21.453], [9.294, 3.268, 19.155], [3.325, 3.851, 15.933], [6.762, 5.033, 23.248], [10.166, 8.618, 15.544], [9.204, 5.041, 23.19], [10.245, 4.055, 14.308], [3.482, 10.049, 19.153], [4.713, 10.128, 17.551], [2.593, 1.351, 19.187], [2.667, 6.776, 22.83], [8.912, 7.044, 15.467], [10.255, 8.749, 19.384], [5.327, 1.534, 21.729], [7.458, 7.24, 16.888], [6.765, 1.54, 23.252], [10.038, 6.766, 17.283], [2.616, 5.201, 18.991], [5.335, 8.528, 21.726], [0.529, 8.603, 17.438], [6.443, 10.283, 21.442], [5.589, 9.171, 12.944], [2.667, 3.28, 22.828], [6.449, 6.779, 21.428], [7.565, 9.117, 18.862], [4.841, 4.483, 13.227], [3.955, 5.414, 15.035], [5.774, 9.146, 15.599], [8.584, 6.72, 19.052], [10.398, 1.514, 19.592], [1.992, 6.436, 14.36], [9.594, 0.142, 14.757], [7.102, 0.373, 14.224], [1.016, 3.185, 13.021], [4.52, 7.354, 17.315], [10.296, 6.082, 14.16], [5.47, 1.177, 15.781], [7.098, 2.68, 16.672], [1.025, 1.445, 17.51], [1.425, 4.551, 15.464], [2.027, 7.495, 16.358], [7.59, 2.039, 12.65], [0.868, 5.092, 17.675]]}, "run_times": ["melt and quench of 2 cells with the learned potential PET-MAD, 64 runs (162 atoms): 2,284 to 5,014 s each on 4 vCPUs (AMD EPYC, Intel Xeon).", "r²SCAN relaxation, 128 runs (162 atoms): 101 to 951 s each on 16 vCPUs (AMD EPYC, Intel Xeon).", "HSE06 single point, 4 runs (162 atoms): 421 to 576 s each on 16 vCPUs (AMD EPYC)."]}